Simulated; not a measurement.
{"formula": "HfZrFe2", "space_group": "P4/mmm", "property": "magnetic moments under pressure", "method": {"name": "r²SCAN, from cells of slightly less and more volume with the shape and atoms relaxed, at 0 K", "program": "dft", "known_error": "In our tests of r²SCAN on three strongly magnetic metals, the net moment's fall with pressure was within 12% of the measured one in two of them, but three times too small in YFe₂, and in 29 crystals whose d ln m/d ln V was 1 or more, another meta-GGA found no magnetic order in half, and typically differed by a factor of two in the rest."}, "notes": ["The values leave out spin–orbit coupling.", "The remaining notes are on the crystal's structure and ground state.", "r²SCAN puts the magnetic metals Cr, Fe and Co too low in energy beside many of their compounds, so one that has been made can seem unstable, most of all where that element is among its competing phases.", "r²SCAN can give a metal moments that are too large, or that the real one lacks, and can choose the wrong order."], "structure": {"cell": {"a": 3.173, "c": 6.262}, "sites": [["Hf", "1a", 0, 0, 0], ["Zr", "1b", 0, 0, 0.5], ["Fe", "2h", 0.5, 0.5, 0.2476]], "relaxed_in": "r²SCAN", "starting_structure": "a calculated one from the Alexandria database"}, "values": {"log_moment_slope_with_log_volume": 4.1, "hydrostatic_bulk_modulus_GPa": 137}, "ground_state": {"method": "r²SCAN", "program": "dft", "energy_above_hull_meV_per_atom": 116, "magnetic_order": "antiferromagnetic"}, "notes_on_the_results": {"notes": ["With 2% less and more volume (steps of 0.02 in ln V), and the shape and atoms relaxed, in the same magnetic order, the pressure changes by +2.94 and −2.54 GPa, which is a bulk modulus of 137 GPa. Each 1% of volume changes a by 0.34% and c by 0.32%.", "The integral of the spin density's size, which is 0.79 μB per atom, changes by −7.41% when squeezed and by +8.98% when stretched, so d ln m/d ln V is 4.10."]}, "run_times": {"this_property": ["r²SCAN relaxation in a fixed cell, 5 runs (4 atoms, 3,388 k-points, spin-polarised): from 21 s to 45 s (both of those: 3 steps) on 16 vCPUs, summing to 2.9 min."]}}